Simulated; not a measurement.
{"formula": "Zn(OH)2", "space_group": "P2_12_12_1", "property": "vacancy", "of": {"defect": "H vacancy", "site": ["H", "4a", 0.0325, 0.1391, 0.8427], "charge": 0}, "method": {"name": "r²SCAN supercell, relaxed in a fixed cell", "program": "dft", "known_error": "In 25 pure metals the vacancy's energy was 0.3 eV from the measured one on average and up to 1.1 eV off, and five vacancies other than O's in compounds with a gap were 0.2 to 1.1 eV too low; no alloy or metallic compound was checked, and of magnetic compounds only two oxides, whose O vacancies were 0.3 and 0.9 eV too high."}, "notes": ["It is in a supercell of 120 atoms that repeats every 11.0 Å.", "In the compound the chemical potential of H is at most its element's, and wherever it is lower, the vacancy costs less by as much.", "Only the neutral defect was calculated, though in a crystal with a gap a charged one may cost less.", "An element's sites are numbered in the order in which the structure lists them.", "The remaining notes are on the crystal's structure and ground state.", "The gap in r²SCAN is typically 20 to 30% too narrow, by our tests."], "values": {"formation_energy_with_its_atom_put_in_its_element_eV": 2.95, "the_same_with_no_atom_moved_eV": 3.03, "element_as": "H₂ molecules", "change_of_net_moment_muB": 1.0}, "structure": {"cell": {"a": 4.834, "b": 5.075, "c": 8.533}, "sites": [["Zn", "4a", 0.0717, 0.1471, 0.1238], ["O", "4a", 0.1155, 0.6176, 0.5789], ["O", "4a", 0.1759, 0.8175, 0.2238], ["H", "4a", 0.0325, 0.1391, 0.8427], ["H", "4a", 0.2487, 0.68, 0.1537]], "relaxed_in": "r²SCAN", "starting_structure": "a measured one, of the deuterated compound, from the Crystallography Open Database"}, "ground_state": {"method": "r²SCAN", "program": "dft", "energy_above_hull_meV_per_atom": 0, "magnetic_order": "none"}, "notes_on_the_results": {"notes": ["Of the sites that DFT relaxed, the cheapest is H1.", "Relaxing moves the nearest atom, O, by 0.14 Å outwards.", "The crystal's gap in r²SCAN is 3.43 eV, and the vacancy leaves 1.0 empty states in it, about 1.3 eV above the valence band.", "A learned potential (PET-OMat) gave DFT its first guesses. It also pushed the atoms around this vacancy to look for other minima, and the lowest that it reached in that way led DFT to the same energy as another starting structure. DFT also started from the undistorted crystal, and that gave the form that counts. Also relaxed: H2 from the undistorted crystal, 0.05 eV higher (its largest move is O's 0.15 Å); H1 from its first guess, 0.37 eV higher (its largest move is H's 1.61 Å); H2 from its first guess, 0.45 eV higher (its largest move is H's 1.51 Å)."]}, "run_times": {"this_property": ["The learned potential PET-OMat, relaxations of a supercell with a vacancy (119 atoms, 2 defect positions): 7.5 min on 16 vCPUs (AMD EPYC).", "r²SCAN relaxation in a fixed cell, 13 runs (9 k-points): from 29 s (120 atoms, 5 steps) to 2.4 min (119 atoms, spin-polarised, 9 steps) on 16 vCPUs, summing to 17 min.", "r²SCAN single point, 16 runs (119 atoms, spin-polarised): from 47 s to 99 s (both of those: 9 k-points) on 16 vCPUs, summing to 17 min.", "r²SCAN single point, 2 runs (20 atoms): 12 s (54 k-points) and 14 s (72 k-points) on 4 vCPUs (AMD EPYC).", "Together these used 11 vCPU-hours.", "Its runs, timed or not, include those on the perfect crystal, but not any shared ones behind its element's energy."]}}